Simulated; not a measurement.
{"formula": "CoRh3", "space_group": "P6_3/mmc", "property": "Bader charges", "method": {"name": "r²SCAN, with Bader's analysis of the density", "program": "our DFT code", "known_error": "In our tests on over 100 crystals, our DFT code's and VASP's mean charges of an element differed by 0.01 e in the median, and by about 0.3 e at most, in perchlorates, where our DFT code's match a calculation with all the electrons."}, "notes": ["A Bader charge is not an oxidation state: in a salt it's usually smaller, and in an alloy it also counts how the atoms share the space.", "Our own script averages the atoms' charges, and gives any maximum of the density on a bond between two like atoms of a non-metal or metalloid to those atoms.", "Electrons between the atoms, as in an electride, count as an atom's unless the density has a maximum there.", "The remaining notes are on the crystal's structure and ground state.", "r²SCAN puts the magnetic metals Cr, Fe and Co too low in energy beside many of their compounds, so one that has been made can seem unstable, most of all where that element is among its competing phases.", "r²SCAN can give a metal moments that are too large, or that the real one lacks, and can choose the wrong order."], "structure": {"cell": {"a": 5.334, "c": 4.294}, "sites": [["Co", "2c", "1/3", "2/3", 0.25], ["Rh", "6h", 0.8314, 0.6628, 0.25]], "relaxed_in": "r²SCAN", "starting_structure": "a calculated one from the Alexandria database"}, "values": {"mean_charges_e": {"Co": 0.48, "Rh": -0.16}, "mean_basin_volumes_Å3": {"Co": 10.1, "Rh": 14.3}}, "ground_state": {"method": "r²SCAN", "program": "our DFT code", "energy_above_hull_meV_per_atom": 16, "magnetic_order": "ferromagnetic"}, "run_times": {"this_property": ["Our DFT code, r²SCAN single point with Bader charges (8 atoms, 972 k-points, spin-polarised): 2.6 min on 4 vCPUs (Intel Xeon)."]}}